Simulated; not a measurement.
{"formula": "PtB2S4O16", "space_group": "P-1", "property": "dielectric response", "method": {"name": "r²SCAN perturbation theory for the field, and r²SCAN+rVV10 finite displacements for the vibrations, at 0 K", "program": "dft", "known_error": "In our tests against measurements, in r²SCAN, electronic permittivities under 5, in transition metals' compounds, were typically 10% off (4 crystals), and static ones under 20 were 4% off (85, mostly measured at room temperature)."}, "notes": ["The indices and the reflectance, at normal incidence, hold well below the gap and above the vibrations, and the polarisability is by Clausius and Mossotti's relation. A single permittivity is a mean over directions, and the single index and the reflectance follow from the mean electronic permittivity. The principal indices are listed lowest first, and the birefringence is their spread.", "Tensors have x along a and y in the plane of a and b, and a Born tensor is that of the atom at its site's listed position, with a row for each direction of the field. An element's sites are numbered in the structure's order.", "The listed frequencies are harmonic, at Γ and transverse, with each degenerate set given once. Stability away from Γ wasn't calculated.", "The values leave out spin–orbit coupling.", "The remaining notes are on the crystal's structure and ground state.", "In our tests on compounds of Rh, Ir, Pd, Pt or Au with oxygen or a halogen, the gap in r²SCAN+rVV10 was typically 30 to 50% narrower than HSE06's, which may itself be too wide.", "With spin–orbit coupling a gap in r²SCAN+rVV10 is usually too narrow, so it needn't be nearer the real one than the gap without."], "caution": "The crystal's structure or ground state is in some doubt; see the notes after the results.", "structure": {"cell": {"a": 5.354, "b": 7.218, "c": 7.866, "alpha": 73.12, "beta": 82.62, "gamma": 98.62}, "sites": [["Pt", "1a", 0, 0, 0], ["B", "2i", 0.0966, 0.2844, 0.4789], ["S", "2i", 0.0713, 0.4258, 0.7651], ["S", "2i", 0.2674, 1.031, 0.3193], ["O", "2i", 0.064, 0.0878, 0.2146], ["O", "2i", 0.1113, 0.4421, 0.3099], ["O", "2i", 0.1184, 0.749, 0.1127], ["O", "2i", 0.1704, 0.8197, 0.4523], ["O", "2i", 0.2068, 0.3709, 0.6076], ["O", "2i", 0.2757, 0.1589, 0.4433], ["O", "2i", 0.2608, 0.515, 0.8416], ["O", "2i", 0.5144, 1.0416, 0.2263]], "relaxed_in": "r²SCAN+rVV10", "starting_structure": "a guess, made by putting other elements into another crystal's structure, and relaxing or resizing it with learned potentials"}, "values": {"static_permittivity": 4.35, "electronic_permittivity": 2.65, "ionic_permittivity": 1.69, "refractive_index": 1.63, "principal_refractive_indices": [1.539, 1.648, 1.694], "birefringence": 0.155, "reflectance_below_the_gap": 0.057, "electronic_polarisability_Å3_per_formula_unit": 24.0, "static_permittivity_tensor": [[3.06, -0.29, 0.44], [-0.29, 5.09, -0.27], [0.44, -0.27, 4.88]], "electronic_permittivity_tensor": [[2.42, -0.03, 0.15], [-0.03, 2.73, -0.04], [0.15, -0.04, 2.81]], "born_charges_e": [{"site": "Pt", "mean": 1.73, "tensor": [[1.01, -0.2, 0.75], [-0.45, 1.82, 0.15], [0.99, 0.1, 2.37]]}, {"site": "B", "mean": 2.79, "tensor": [[2.01, -0.38, 0.4], [-0.12, 3.25, -0.48], [-0.41, 0.34, 3.11]]}, {"site": "S1", "mean": 3.74, "tensor": [[2.66, -0.15, 0.53], [-0.07, 4.34, -0.58], [-0.1, -0.65, 4.23]]}, {"site": "S2", "mean": 3.74, "tensor": [[3.67, -0.24, -0.12], [0.55, 3.67, 0.41], [0.9, -0.25, 3.88]]}, {"site": "O1", "mean": -1.35, "tensor": [[-1.43, -0.03, -0.68], [-0.34, -0.77, -0.51], [-1.19, -0.27, -1.85]]}, {"site": "O2", "mean": -1.71, "tensor": [[-1.34, 0.67, -0.8], [0.94, -1.86, 1.16], [-0.72, 0.85, -1.93]]}, {"site": "O3", "mean": -1.3, "tensor": [[-0.57, 0.1, -0.15], [-0.23, -1.89, 0.9], [0.22, 1.08, -1.46]]}, {"site": "O4", "mean": -1.53, "tensor": [[-1.18, -0.26, 0.25], [-0.6, -1.79, 0.76], [0.5, 0.78, -1.61]]}, {"site": "O5", "mean": -1.57, "tensor": [[-0.81, 0, -0.06], [-0.02, -1.68, -0.73], [0.1, -0.92, -2.21]]}, {"site": "O6", "mean": -1.67, "tensor": [[-1.21, 0.52, 0.18], [0.53, -2.32, -0.88], [0.24, -0.92, -1.48]]}, {"site": "O7", "mean": -1.0, "tensor": [[-0.89, -0.26, -0.19], [-0.33, -1.15, -0.06], [-0.18, -0.05, -0.95]]}, {"site": "O8", "mean": -1.0, "tensor": [[-1.41, 0.11, 0.26], [-0.09, -0.71, -0.07], [0.15, -0.03, -0.9]]}], "infrared_active_frequencies_cm-1": [73, 135, 150, 161, 185, 207, 226, 266, 315, 317, 377, 397, 432, 455, 516, 527, 554, 560, 608, 630, 660, 735, 844, 876, 905, 956, 978, 1007, 1084, 1098, 1157, 1373, 1395], "permittivity_that_each_adds": [0.02, 0.05, 0.03, 0.01, 0.02, 0.01, 0.02, 0.01, 0.0, 0.01, 0.0, 0.0, 0.03, 0.0, 0.16, 0.1, 0.02, 0.13, 0.03, 0.08, 0.02, 0.01, 0.04, 0.14, 0.17, 0.01, 0.29, 0.09, 0.03, 0.08, 0.01, 0.03, 0.02], "other_optical_frequencies_cm-1": [65, 91, 110, 126, 141, 170, 215, 262, 263, 319, 358, 402, 405, 467, 489, 518, 540, 569, 607, 610, 647, 716, 853, 888, 922, 962, 982, 1004, 1061, 1104, 1163, 1386, 1407], "highest_polar_longitudinal_frequency_cm-1": 1426}, "ground_state": {"method": "r²SCAN+rVV10", "program": "dft", "energy_above_hull_meV_per_atom": 6, "magnetic_order": "none"}, "notes_on_the_results": {"notes": ["Light that passes straight through the layers has indices of 1.646 and 1.693, which differ by 0.047.", "For a field straight across the layers the static permittivity is 2.94. Of the 1.69 that the ions add to the mean permittivity, 0.29 comes from the vibration at 978 cm⁻¹ (kinetic energy 65% O and 30% S), 0.17 from that at 905 cm⁻¹ (70% O and 26% B) and 0.16 from that at 516 cm⁻¹ (65% O, 23% S and 12% B). The polar vibrations' mean frequency, weighted by what each adds and taken over inverse squares, is 498 cm⁻¹. That leaves out those under 150 cm⁻¹, which together add only 0.07.", "The lowest optical vibration's kinetic energy is 90% O, and the highest one's 58% O and 42% S.", "The structure's symmetry forbids piezoelectricity.", "The remaining notes are on the crystal's structure and ground state.", "The crystal's relaxation moved far from the starting structure."]}, "run_times": {"this_property": ["r²SCAN+rVV10 finite-difference Γ-point phonons with their ground state (23 atoms, 60 k-points): 6.3 min on 16 vCPUs (AMD EPYC).", "r²SCAN DFPT permittivity and Born charges with their ground state (23 atoms, 60 k-points, further k-points of its own for the field's response): 27 s on 16 vCPUs (AMD EPYC).", "Together these used 1.8 vCPU-hours."]}}